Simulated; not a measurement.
{"formula": "CaCO3", "space_group": "R-3c", "property": "the electronic and static permittivities, Born charges and optical vibrations at Γ", "method": {"name": "the dielectric response, starting from the crystal as relaxed in PBE0", "program": "our DFT code", "run_in": "PBE0", "as_run": ["Our DFT code calculated the response to a field and the vibrations at Γ by perturbation theory in PBE0, for the relaxed crystal."], "by_quantity": ["birefringence: PBE0, of the electrons alone, at long wavelengths; in size", "refractive index: PBE0, of the electrons alone, at long wavelengths"], "in_general": "Perturbation theory gives the electronic permittivity and, except in most magnets, the Born charges. Where it can't take the ground state's functional, another stands in. Harmonic vibrations give the ions' part. Against measurements, r²SCAN's electronic permittivity was typically 5% off (HSE06's 2%), at worst 31% high or 66% low, and the top frequency 3%. Across 120 crystals, r²SCAN's static permittivity was typically 4% off below 20, and 21% above. Our DFT code gives the electrons' response and force constants. A repeat uses VASP. Our own scripts take slopes where runs give only forces or Berry phases, impose symmetry and sum rules, find the modes, and apply Gonze and Lee's formulas."}, "notes": ["Our DFT code calculated the response to a field and the vibrations at Γ by perturbation theory in PBE0, for the relaxed crystal."], "values": {"electronic_permittivity": 2.52, "static_permittivity": 7.8, "refractive_index": 1.586, "birefringence": 0.158, "lowest_optical_vibration_at_Γ_in_cm⁻¹": 114, "highest_vibration_at_Γ_without_the_longitudinal_shift_in_cm⁻¹": 1485, "highest_vibration_at_Γ_with_the_longitudinal_shift_in_cm⁻¹": 1605}, "structure": {"cell": {"a": 5.002, "c": 17.146}, "sites": [["Ca", "6b", 0, 0, 0], ["C", "6a", 0, 0, 0.25], ["O", "18e", 0.256, 0, 0.25]], "relaxed_in": "PBE0", "starting_structure": "a measured one from the Crystallography Open Database"}, "notes_on_the_results": {"notes": ["Electronic permittivity ε∞, with the ions held: 2.68 in the plane of a and b and 2.19 along c, with a mean of 2.52. Well below the gap and above the vibrations, the mean gives a refractive index of 1.586, and the birefringence is 0.158, with the lower index for a field along c.", "Born charges in e, as means over directions: Ca +2.44, C +2.28 (principal values +0.37, +3.24 and +3.24), O −1.57 (principal values −2.58, −1.32 and −0.82).", "Static permittivity, with the ions free and the cell held: 8.21 in the plane of a and b and 6.95 along c, with a mean of 7.79. Of the 5.27 that the ions add to the mean, 1.39 comes from the vibration at 284 cm⁻¹ (kinetic energy 52% O and 43% Ca), 1.29 from that at 117 cm⁻¹ (72% O and 27% Ca) and 0.98 from that at 114 cm⁻¹ (78% O and 20% Ca). The polar vibrations' mean frequency, weighted by what each adds and taken over inverse squares, is 159 cm⁻¹.", "Optical vibrations at Γ, without the longitudinal shift, run from 114 to 1485 cm⁻¹, and number 27. The lowest one's kinetic energy is 78% O and 20% Ca, and the highest one's 74% C and 26% O. With the field that a long polar wave brings, the highest frequency in any direction is 1605 cm⁻¹."]}, "run_times": {"this_calculation": ["Our DFT code, PBE0 DFPT Γ-point phonons with their ground state (10 atoms, 108 k-points): 5.7 min on 16 vCPUs (AMD EPYC).", "Our DFT code, PBE0 single point (10 atoms, 25 k-points): 7 s on 16 vCPUs (AMD EPYC).", "Our DFT code, PBE0 DFPT permittivity and Born charges with their ground state (10 atoms, 25 k-points): 47 s on 16 vCPUs (AMD EPYC).", "Together these used 1.8 vCPU-hours."]}}